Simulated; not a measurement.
{"series": "The residual resistivity of CuAl2 (θ phase) with S on sites of Al", "what_changes": "their number", "about": "These values are gathered from the members' own records, and the series may have further members that aren't given here. A pair of members is compared in the methods that have both. The methods disagree on it if two put it in opposite orders, each by more than any stated margin, and it's otherwise too close to tell if one is within that margin. Signs are counted likewise. A percentage is null where the mean size is within the margin. Agreement between methods doesn't show that they're right.", "quantities": [{"quantity": "the residual resistivity, in µΩ·cm", "methods_and_checks": ["The Kubo–Greenwood formula on plane-wave DFT in VASP, with our own extrapolation from an added scattering rate η to none, in three random supercells of about 200 sites, with their atoms at rest after relaxations by a learned potential and then PBEsol. The cells' scatter leaves a value unsure by several per cent or more, in all the methods alike, so close members' order is unsure. We didn't calculate whether a crystal would hold so much disorder. We compared about 680 of our results with about 3 defects for each 100 sites, in PBEsol, with the dilute limit by another method and program, which they needn't match exactly. In hosts with ample carriers, about 530 defects with no spin gave a median of 0.99 times that limit, with four fifths between 0.78 and 1.22 times, and all between 0.3 and 2.5. Another 70 weak scatterers, whose limit is under 5 µΩ·cm, gave 0.8 to 2.3 times, and 34 that were run with spin 0.2 to 1.9. In semimetals and other hosts with few carriers, 46 gave 0.1 to 3.3 times. That leaves out the cases that we call unresolved and ten whose guests lay in another place, and no larger amount was compared. The functionals share these errors, so their spread is no bound on them. This method narrowly passed its lab check on crystals. r²SCAN (or PBEsol, for three with moments) was off by a factor of 1.32 on average, where our limit for passing is 1.35, against the measured residual resistivities of 21 crystals with 2 to 26% of vacancies or solutes. It gave 0.6 to 1.3 times the measured value, but 3.5 times for one nitride whose perfect crystal is unstable. It put in the right order all ten pairs that differ only in amount, and whose measured values differ by over 20%. None had interstitials or exchanged atoms, and none was of NiAl, TiN, Ru, Mo, Rh or Ir."], "members": [{"member": "2.9 for each 100 of all its sites, which is 4% of its Al sites", "note": "In the relaxation up to 4 of a cell's atoms on sites moved by over 0.6 Å, so many of its defects may have changed their form, and the name says only how they began.", "r²SCAN": 26.2, "PBEsol": 23.9, "LDA": 23.3}, {"member": "6.2 for each 100 of all its sites, which is 9% of its Al sites", "note": "In the relaxation up to 11 of a cell's atoms on sites moved by over 0.6 Å, so many of its defects may have changed their form, and the name says only how they began.", "r²SCAN": 59.5, "PBEsol": 54.9, "LDA": 54.0}, {"member": "11.9 for each 100 of all its sites, which is 18% of its Al sites", "note": "In the relaxation up to 18% of a cell's atoms on sites moved by over 0.6 Å, so the lattice has partly rebuilt itself, and the name says only how it began.", "r²SCAN": 112.0, "PBEsol": 104.0, "LDA": 103.0}], "agreement": {"margin": 2.0, "all methods": {"on_each_member's_sign": {"agree": 3, "disagree": 0}, "on_each_pair's_order": {"agree": 3, "disagree": 0}}, "PBEsol against r²SCAN": {"on_each_member's_sign": {"agree": 3, "disagree": 0}, "on_each_pair's_order": {"agree": 3, "disagree": 0}, "mean_difference": -4.97, "mean_absolute_difference_as_percent_of_the_mean_size": 7.5, "mean_absolute_difference_in_changes_between_members_as_percent_of_their_mean_size": 6.6}, "LDA against r²SCAN": {"on_each_member's_sign": {"agree": 3, "disagree": 0}, "on_each_pair's_order": {"agree": 3, "disagree": 0}, "mean_difference": -5.8, "mean_absolute_difference_as_percent_of_the_mean_size": 8.8, "mean_absolute_difference_in_changes_between_members_as_percent_of_their_mean_size": 7.1}}}]}